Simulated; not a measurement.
{"formula": "LaCuGe3", "space_group": "Cmmm", "property": "relaxed structure and formation energy", "method": {"name": "r²SCAN", "program": "dft", "known_error": "On alloys and other crystals with few anions or none in our tests, it missed measured formation enthalpies by 0.05 eV per atom and volumes by 1.5% on average. Its competing phases and elements may have used any of our builds. Put on one zero, their energies agreed within 0.13 meV per atom in nine of ten, but about one magnetic run in fifty ended in another state."}, "notes": ["A learned potential took the relaxation's first steps, and DFT finished it. No distortion of lower symmetry was looked for, except any that an order of spins or orbitals brings, so the crystal may be unstable against one.", "The hull is built from a list of measured and predicted phases of these elements, in the same method. Most of those were relaxed by a learned potential and then loosely by DFT, which in a few left the potential's cell as it was.", "In our tests the cohesive energies of 22 transition metals missed by 0.4 eV per atom on average, and a compound carries its elements' errors in proportion.", "The states at the Fermi level are averaged over about 0.1 eV.", "A label such as Ge1 counts that element's sites, in the structure's order.", "The formation energy is relative to double hcp La, fcc Cu and diamond Ge."], "values": {"formation_energy_eV_per_atom": -0.484, "energy_above_hull_meV_per_atom": 58, "cohesive_energy_eV_per_atom": 4.38, "band_gap_eV": 0.0, "states_at_fermi_level_per_eV_per_atom": 0.3, "unenhanced_sommerfeld_coefficient_mJ_per_K2_per_mol_of_atoms": 0.71, "density_g_per_cm3": 6.93, "volume_Å3_per_atom": 20.14, "magnetic_order": "none", "dimensions_of_bonding": 3, "is_polar": false, "nearest_neighbours_Å": {"Cu–Ge": 2.39, "Ge–Ge": 2.44, "La–Ge": 3.21}, "neighbours": {"La": "10 Ge (2 at 3.21, 6 at 3.25 and 2 at 3.31 Å) and 4 Cu at 3.29 Å", "Cu": "5 Ge (1 at 2.39, 2 at 2.42 and 2 at 2.46 Å) and 4 La at 3.29 Å", "Ge1": "1 Ge at 2.45 Å, 2 Cu at 2.46 Å and 2 La at 3.21 Å [4 more Ge at 3.04 Å]", "Ge2": "2 Cu at 2.42 Å, 1 Ge at 2.44 Å and 2 La at 3.25 Å [4 more Ge at 3.04 Å]", "Ge3": "1 Cu at 2.39 Å, 2 Ge at 2.52 Å and 6 La (4 at 3.25 and 2 at 3.31 Å)"}, "lowest_mixture_of_other_formulas": [{"formula": "LaCuGe2", "space_group": "Cmcm", "share_of_atoms": 0.8, "formation_energy_eV_per_atom": -0.678, "structure_is_from": "the Materials Project"}, {"formula": "Ge", "share_of_atoms": 0.2}], "energy_above_that_mixture_meV_per_atom": 58}, "structure": {"cell": {"a": 4.254, "b": 21.775, "c": 4.35}, "sites": [["La", "4i", 0, 0.1666, 0], ["Cu", "4j", 0, 0.3911, 0.5], ["Ge", "4i", 0, 0.4438, 0], ["Ge", "4j", 0, 0.0559, 0.5], ["Ge", "4j", 0, 0.2812, 0.5]], "relaxed_in": "r²SCAN", "before_relaxation": {"source": "a guess, made by putting other elements into a known structure and scaling its cell", "space_group": "Cmmm", "cell": {"a": 4.372, "b": 22.431, "c": 4.266}, "sites": [["La", "4i", 0, 0.1677, 0], ["Cu", "4j", 0, 0.3876, 0.5], ["Ge", "4i", 0, 0.4407, 0], ["Ge", "4j", 0, 0.06, 0.5], ["Ge", "4j", 0, 0.283, 0.5]]}}, "notes_on_the_results": {"notes": ["Another structure of this formula, one from Alexandria in space group P2/m, lies 11 meV per atom below the crystal. That structure has a formation energy of −0.495 eV per atom and 20.2 Å³ per atom, and is listed with 10 atoms in its primitive cell. On its own mesh of k-points, that structure's gap is zero in r²SCAN.", "No lower state came from starting with parallel spins."]}, "run_times": {"relaxation_and_ground_state": ["The learned potential PET-MAD, first guess at the structure, which DFT may not use (10 atoms): 20 s on 4 vCPUs (Intel Xeon).", "r²SCAN single point, 5 runs (10 atoms): from 11 s (60 k-points, spin-polarised) to 34 s (480 k-points) on 4 vCPUs (Intel Xeon), summing to 1.8 min.", "r²SCAN relaxation, 2 runs (10 atoms): 17 s (243 k-points, 7 steps) and 24 s (480 k-points, 4 steps) on 16 vCPUs (Intel Xeon).", "r²SCAN single point with band energies, 2 runs (10 atoms, 270 k-points): 11 s (bands at 236 k-points) and 26 s (bands at 649 k-points) on 16 vCPUs (Intel Xeon).", "r²SCAN single point with band energies, 2 runs (10 atoms, 270 k-points): 23 s (bands at 30 k-points) and 28 s (bands at 59 k-points) on 4 vCPUs (Intel Xeon).", "Together these used 33 vCPU-minutes."]}}